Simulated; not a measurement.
{"formula": "CaGdAlO4", "space_group": "I4mm", "property": "relaxed structure and formation energy", "method": {"name": "r²SCAN", "program": "dft", "known_error": "On oxides and halides in our tests, it missed measured formation enthalpies by 0.07 eV per atom and volumes by 1% on average. Its competing phases and elements may have used any of our builds. Put on one zero, their energies agreed within 0.13 meV per atom in nine of ten, but about one magnetic run in fifty ended in another state."}, "notes": ["A learned potential took the relaxation's first steps, and DFT finished it. No distortion of lower symmetry was looked for, except any that an order of spins or orbitals brings, so the crystal may be unstable against one.", "The hull is built from a list of measured and predicted phases of these elements, in the same method. Most of those were relaxed by a learned potential and then loosely by DFT, which in a few left the potential's cell as it was.", "A label such as O1 counts that element's sites, in the structure's order.", "Our list of phases has no other structure of this formula, so none was compared.", "The relaxed crystal is itself among the listed phases, one from the Materials Project.", "Its gap is called direct or indirect in the zone of the magnetic cell, which is twice as large as the crystal's primitive cell and folds its bands.", "The gap in r²SCAN is typically 20 to 30% too narrow, by our tests.", "r²SCAN can choose the wrong magnetic order, or give one to a crystal that really has none."], "structure": {"cell": {"a": 3.654, "c": 11.917}, "sites": [["Ca", "2a", 0, 0, 0], ["Gd", "2a", 0, 0, 0.2848], ["Al", "2a", 0, 0, 0.6364], ["O", "2a", 0, 0, 0.4748], ["O", "2a", 0, 0, 0.8104], ["O", "4b", 0, 0.5, 0.1471]], "relaxed_in": "r²SCAN", "before_relaxation": {"source": "a calculated one from the Materials Project", "space_group": "I4mm", "cell": {"a": 3.695, "c": 11.967}, "sites": [["Ca", "2a", 0, 0, 0], ["Gd", "2a", 0, 0, 0.2851], ["Al", "2a", 0, 0, 0.6373], ["O", "2a", 0, 0, 0.474], ["O", "2a", 0, 0, 0.81], ["O", "4b", 0, 0.5, 0.1469]]}}, "values": {"formation_energy_eV_per_atom": -3.471, "energy_above_hull_meV_per_atom": 5, "cohesive_energy_eV_per_atom": 6.48, "band_gap_eV": 3.83, "gap_is_direct": true, "least_direct_gap_eV": 3.83, "density_g_per_cm3": 6.02, "volume_Å3_per_atom": 11.36, "magnetic_order": "antiferromagnetic", "kind_of_order_is_decided_in_this_method": true, "net_moment_μB_per_formula_unit": 0.0, "dimensions_of_bonding": 3, "is_polar": true, "nearest_neighbours_Å": {"Al–O": 1.83, "Ca–O": 2.26, "Gd–O": 2.26}, "neighbours": {"Ca": "9 O (1 at 2.26, 4 at 2.53 and 4 at 2.60 Å)", "Gd": "9 O (1 at 2.26, 4 at 2.46 and 4 at 2.60 Å)", "Al": "6 O (4 at 1.83, 1 at 1.93 and 1 at 2.07 Å) [AlO₆ octahedron, uneven bonds, angles 86 to 94°]", "O1": "1 Al at 1.93 Å, 1 Gd at 2.26 Å and 4 Ca at 2.60 Å", "O2": "1 Al at 2.07 Å, 1 Ca at 2.26 Å and 4 Gd at 2.60 Å", "O3": "2 Al at 1.83 Å (172° apart), 2 Gd at 2.46 Å and 2 Ca at 2.53 Å"}, "shortest_distances_of_other_pairs_Å": {"Ca–Al": 3.05, "Gd–Al": 3.13, "Ca–Gd": 3.39, "Ca–Ca": 3.65, "Gd–Gd": 3.65, "Al–Al": 3.65}, "lowest_mixture_of_other_formulas": [{"formula": "GdAlO3", "space_group": "Pnma", "share_of_atoms": 0.714, "formation_energy_eV_per_atom": -3.579, "structure_is_from": "the Materials Project"}, {"formula": "CaO", "space_group": "Fm-3m", "share_of_atoms": 0.286, "formation_energy_eV_per_atom": -3.219, "structure_is_from": "the Materials Project"}], "energy_above_that_mixture_meV_per_atom": 5}, "measured": ["Measured on CaGdAlO4 (I4/mmm): band gap 4.5 eV (single crystal)."], "notes_on_the_results": {"notes": ["Through its 9 O, Ca shares faces with 4 Ca, 1 Gd and 4 Al, edges with 4 Gd, and corners with 4 Ca, 4 Gd and 1 Al. Through its 9 O, Gd shares faces with 1 Ca, 4 Gd and 4 Al, edges with 4 Ca, and corners with 4 Ca, 4 Gd and 1 Al. Through its 6 O, Al shares faces with 4 Ca and 4 Gd, and corners with 1 Ca, 1 Gd and 4 Al (Al–O–Al 172°).", "The formation energy is relative to fcc Ca, ferromagnetic hcp Gd, fcc Al and O₂ molecules."]}, "run_times": {"relaxation_and_ground_state": ["r²SCAN single point, 2 runs (7 atoms, spin-polarised): 5 s (147 k-points) and 13 s (512 k-points) on 4 vCPUs.", "r²SCAN single point (14 atoms, 256 k-points, spin-polarised): 15 s on 16 vCPUs (AMD EPYC).", "r²SCAN relaxation (7 atoms, 147 k-points, spin-polarised, 6 steps): 5 s on 16 vCPUs (AMD EPYC).", "r²SCAN single point, 6 runs (spin-polarised, light settings): from 10 s (7 atoms, 128 k-points) to 25 s (14 atoms, 100 k-points) on 4 vCPUs (Intel Xeon), summing to 92 s.", "r²SCAN single point with band energies (14 atoms, 256 k-points, bands at 85 k-points, spin-polarised): 14 s on 16 vCPUs (AMD EPYC).", "r²SCAN single point with band energies (14 atoms, 256 k-points, bands at 16 k-points, spin-polarised): 25 s on 4 vCPUs (AMD EPYC 9R45).", "Together these used 18 vCPU-minutes."]}}